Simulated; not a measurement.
{"formula": "Tm3Al2", "space_group": "P4_2/mnm", "property": "electric field gradients and quadrupole couplings", "method": {"name": "r²SCAN", "program": "our DFT code", "known_error": "These runs use our DFT code's usual PAW data, as the ground state did."}, "notes": ["The gradients are for atoms at rest. Vzz is the tensor's principal value of largest size. A coupling is the size of eQVzz/h, for the isotope's tabulated quadrupole moment Q (Stone, IAEA, INDC(NDS)-0833, 2021). A site's number counts its element's sites in the structure's order.", "The gradients are those of the magnetic state, whose order, uneven filling of the orbitals or slight distortion can give a site a gradient or an asymmetry that the structure's symmetry forbids. Where it makes a site's atoms differ, the largest is given. An NQR line leaves out the hyperfine field of that order, which would split it.", "In our tests on five metals of lanthanides with 4f in the core, each relaxed in both codes, our DFT code's and VASP's gradients at atoms other than the lanthanide and Pt differed by up to a quarter, and small ones and their asymmetries by more.", "Any hyperfine field from the 4f moments of Tm is left out.", "The remaining notes are on the crystal's structure and ground state.", "Tm is calculated as trivalent, with its 4f electrons held in the core, so their moment and levels are left out. Its PAW file is pslibrary's, regenerated with an added f projector that was set by agreement with VASP."], "caution": "The crystal's structure or ground state is in some doubt; see the notes after the results.", "values": {"sites": {"Tm1": {"Vzz_1e21_V_per_m2": null}, "Tm2": {"Vzz_1e21_V_per_m2": null}, "Tm3": {"Vzz_1e21_V_per_m2": null}, "Al": {"Vzz_1e21_V_per_m2": 1.45, "asymmetry": 0.56, "Vzz_axis": "along c (towards a neighbouring Al)", "isotope": "27Al", "quadrupole_coupling_size_MHz": 5.15, "highest_NQR_line_MHz": 1.47}}}, "structure": {"cell": {"a": 8.08, "c": 7.498}, "sites": [["Tm", "4d", 0, 0.5, 0.25], ["Tm", "4f", 0.1518, 0.1518, 0], ["Tm", "4g", 0.2985, 0.7015, 0], ["Al", "8j", 0.3809, 0.3809, 0.1984]], "relaxed_in": "r²SCAN", "starting_structure": "a calculated one from the Materials Project"}, "ground_state": {"method": "r²SCAN", "program": "our DFT code", "energy_above_hull_meV_per_atom": null, "magnetic_order_without_4f_moments": "antiferromagnetic"}, "notes_on_the_results": {"notes": ["In 10²¹ V/m², Vzz comes out as +6.33 (asymmetry 0.04) at Tm1, −12.5 (asymmetry 0.18) at Tm2 and +16.2 (asymmetry 0.25) at Tm3. That isn't given as a value, since the 4f electrons are frozen as a round shell, which leaves out their own gradient.", "The remaining notes are on the crystal's structure and ground state.", "Only some starts reach its moments, and DFT often gives such a metal moments that the real one lacks, so this one's may not be real.", "We don't give the energy above the hull, which is in doubt."]}, "run_times": {"this_property": ["Our DFT code, r²SCAN single point with electric field gradients (20 atoms, 384 k-points, spin-polarised): 24 min on 4 vCPUs (Intel Xeon).", "Our DFT code, r²SCAN single point with electric field gradients on a coarser k-mesh as a check (20 atoms, 180 k-points, spin-polarised): 12 min on 4 vCPUs (Intel Xeon).", "Together these used 2.4 vCPU-hours."]}}